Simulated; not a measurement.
{"formula": "SrMgSi", "space_group": "Pnma", "property": "point defect", "of": {"defect": "Li on Mg's site"}, "method": {"name": "r²SCAN supercell at one k-point, searched from several starting structures in PBEsol, corrected for its size, and set against HSE06's band edges", "program": "VASP 6.6.1, with our DFT code for the band edges and the permittivity, and pydefect 0.10.1 for the correction", "known_error": "Twenty-four acceptors' levels were 0.26 eV from measured ones on average, and mostly too deep; formation energies were 0.5 eV off for Schottky and Frenkel pairs, nearly all in halides, and a like calculation of neutral oxygen vacancies was 0.8 eV off."}, "notes": ["Charges from +1 to −1 were calculated, in a supercell of 48 atoms whose images lie 11.5 Å apart. There, at one mean-value k-point, away from Γ, VASP relaxed eight defect structures with PBEsol, and then, with r²SCAN, the best at each charge that the defect held. A relaxation stops, often at its first step in the second functional, once it is predicted to gain under 4 meV more in the first or 8 meV in the second, and that gain is counted. One that runs out of steps may have up to 50 meV left. The size correction (after Kumagai and Oba) uses a static permittivity of 24 to 30 by axis, from our DFT code's perturbation theory with r²SCAN. That functional gives this crystal a direct gap of only 0.27 eV, so the permittivity is a rough one, from a coarse k-mesh that avoids the points of high symmetry.", "Aligned by the mean electrostatic potential, HSE06's valence-band top lies 0.16 eV below r²SCAN's, and its conduction-band bottom 0.04 eV below r²SCAN's, whose gap is 0.23 eV with the supercell's settings. Unless it is said below, a deep level stays put while those edges move, so its depth changes by that edge's shift.", "Only the nearest neighbours are listed, so longer bonds may be left out.", "The remaining notes are on the crystal's structure and ground state.", "A real form can lie above another if it is made at high pressure or temperature. DFT can also misrank two forms, as r²SCAN puts rutile above anatase, and hcp Co above bcc."], "caution": "The crystal's structure or ground state is in some doubt; see the notes after the results.", "structure": {"cell": {"a": 7.82, "b": 4.597, "c": 8.476}, "sites": [["Sr", "4c", 0.0139, 0.25, 0.1843], ["Mg", "4c", 0.1427, 0.25, 0.5646], ["Si", "4c", 0.2824, 0.25, 0.8923]], "relaxed_in": "r²SCAN", "starting_structure": "a calculated one from the Materials Project"}, "values": {"host_band_gap_eV": 0.35, "stable_charges": [0, -1], "transition_levels": [{"charges": "0/-1", "above_valence_band_eV": 0.01, "below_conduction_band_eV": 0.35, "kind": "shallow acceptor"}], "formation_energy_with_fermi_level_at_valence_band_top_eV": {"0": 0.13, "-1": 0.14}, "formation_energy_with_fermi_level_in_mid_gap_eV": -0.04, "growth_for_these_energies": {"favours_the_defect": "most", "chemical_potentials_from_elements_at_0_K_eV": {"Li": -0.17, "Mg": -0.31}, "in_equilibrium_with": ["solid LiSr₃Si₃ (structure by analogy)", "solid Li₂SrSi (structure by analogy)"]}}, "ground_state": {"method": "r²SCAN", "program": "our DFT code", "energy_above_hull_meV_per_atom": 12, "magnetic_order": "none"}, "notes_on_the_results": {"notes": ["The level (0/−1) is shallow: no deeper state of its hole was found by a search that began in PBEsol, and a hydrogen-like model with a calculated band mass of 0.37 free-electron masses binds it by under 0.01 eV.", "At a charge of −1, it has 4 Si at 2.80 to 3.08 Å, 3 Sr at 3.29 Å and 2 Mg at 3.34 to 3.37 Å, where Mg had 4 Si at 2.79 to 2.98 Å, 3 Sr at 3.37 Å and 2 Mg at 3.39 Å.", "With the Fermi level less than 0.21 eV below the conduction-band bottom its energy is below zero, so it would form until it had pushed the Fermi level back.", "The remaining notes are on the crystal's structure and ground state.", "The crystal lies 12 meV per atom above another structure of this formula, one built by analogy with a form of BaMgSi, in space group P4/nmm.", "In r²SCAN, a gap as narrow as this crystal's is often half the real one, or less."]}, "run_times": {"this_property": ["Our DFT code, r²SCAN single point (12 atoms, 45 k-points): 5 s on 4 vCPUs (AMD EPYC).", "Our DFT code, HSE06 single point with band energies, 2 runs (12 atoms, 54 k-points, bands at 4 k-points): 80 to 91 s each on 16 vCPUs (Intel Xeon).", "Our DFT code, r²SCAN single point with band energies (12 atoms, 72 k-points, bands at 4 k-points): 7 s on 4 vCPUs (AMD EPYC).", "Our DFT code, r²SCAN DFPT permittivity and Born charges with their ground state (12 atoms, 45 k-points): 98 s on 16 vCPUs (Intel Xeon).", "Our DFT code, r²SCAN DFPT Γ-point phonons with their ground state (12 atoms, 45 k-points): 7.0 min on 16 vCPUs (Intel Xeon).", "pydefect, finite-size charge corrections, 7 runs: 2 to 3 s each on 4 vCPUs (AMD EPYC), summing to 17 s.", "Its runs, timed or not, include those on the perfect crystal, and any on an element, but not those behind its hull of competing phases."]}}